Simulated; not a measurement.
{"formula": "Ti2Pd9Ge", "space_group": "P4/mmm", "property": "relaxed structure and formation energy", "method": {"name": "r²SCAN", "program": "dft", "known_error": "On alloys and other crystals with few anions or none in our tests, it missed measured formation enthalpies by 0.05 eV per atom and volumes by 1.5% on average. Its competing phases and elements may have used any of our builds. Put on one zero, their energies agreed within 0.13 meV per atom in nine of ten, but about one magnetic run in fifty ended in another state."}, "notes": ["The hull is built from a list of measured and predicted phases of these elements, in the same method. Most of those were relaxed by a learned potential and then loosely by DFT, which in a few left the potential's cell as it was.", "In our tests the cohesive energies of 22 transition metals missed by 0.4 eV per atom on average, and a compound carries its elements' errors in proportion.", "The states at the Fermi level are averaged over about 0.1 eV.", "A label such as Pd1 counts that element's sites, in the structure's order.", "The formation energy is relative to ω-Ti (lower in r²SCAN than its usual form), fcc Pd (ferromagnetic in r²SCAN, unlike the real metal; the moments lower that metal by about 10 meV per Pd atom) and diamond Ge.", "Our list of phases has no other structure of this formula, so none was compared."], "values": {"formation_energy_eV_per_atom": -0.559, "energy_above_hull_meV_per_atom": 26, "cohesive_energy_eV_per_atom": 4.74, "band_gap_eV": 0.0, "states_at_fermi_level_per_eV_per_atom": 0.17, "unenhanced_sommerfeld_coefficient_mJ_per_K2_per_mol_of_atoms": 0.41, "density_g_per_cm3": 10.56, "volume_Å3_per_atom": 14.76, "magnetic_order": "none", "dimensions_of_bonding": 3, "is_polar": false, "nearest_neighbours_Å": {"Ti–Pd": 2.73, "Pd–Pd": 2.74, "Pd–Ge": 2.75}, "neighbours": {"Ti": "12 Pd (4 at 2.73, 4 at 2.75 and 4 at 2.76 Å) [cuboctahedron]", "Pd1": "4 Ge at 2.75 Å and 8 Pd at 2.78 Å [cuboctahedron]", "Pd2": "8 Pd at 2.75 Å and 4 Ti at 2.76 Å [cuboctahedron]", "Pd3": "8 Pd (4 at 2.74 and 4 at 2.75 Å) and 4 Ti at 2.75 Å [cuboctahedron]", "Pd4": "2 Ti at 2.73 Å, 8 Pd (2 at 2.74, 4 at 2.75 and 2 at 2.78 Å) and 2 Ge at 2.78 Å [cuboctahedron]", "Ge": "12 Pd (4 at 2.75 and 8 at 2.78 Å) [cuboctahedron]"}, "shortest_distances_of_other_pairs_Å": {"Ti–Ge": 3.89, "Ti–Ti": 3.89, "Ge–Ge": 3.89}, "lowest_mixture_of_other_formulas": [{"formula": "TiPd3", "space_group": "P6_3/mmc", "share_of_atoms": 0.667, "formation_energy_eV_per_atom": -0.658, "structure_is_from": "the Materials Project"}, {"formula": "Pd3Ge", "space_group": "Pnma", "share_of_atoms": 0.333, "formation_energy_eV_per_atom": -0.439, "structure_is_by_analogy": true}], "energy_above_that_mixture_meV_per_atom": 26}, "structure": {"cell": {"a": 3.893, "c": 11.689}, "sites": [["Ti", "2g", 0, 0, 0.3329], ["Pd", "1c", 0.5, 0.5, 0], ["Pd", "2e", 0, 0.5, 0.5], ["Pd", "2h", 0.5, 0.5, 0.334], ["Pd", "4i", 0, 0.5, 0.1695], ["Ge", "1a", 0, 0, 0]], "relaxed_in": "r²SCAN", "before_relaxation": {"source": "a guess, made by putting other elements into a known structure and scaling its cell", "space_group": "P4/mmm", "cell": {"a": 3.914, "c": 11.778}, "sites": [["Ti", "2g", 0, 0, 0.3377], ["Pd", "1c", 0.5, 0.5, 0], ["Pd", "2e", 0, 0.5, 0.5], ["Pd", "2h", 0.5, 0.5, 0.3395], ["Pd", "4i", 0, 0.5, 0.1816], ["Ge", "1a", 0, 0, 0]]}}, "notes_on_the_results": {"notes": ["DFT reaches this structure both by itself and after a learned potential has taken the relaxation's first steps. No distortion of lower symmetry was looked for, except any that an order of spins or orbitals brings, so the crystal may be unstable against one.", "No lower state came from starting with parallel or opposed spins."]}, "run_times": {"relaxation_and_ground_state": ["The learned potential PET-MAD, first guess at the structure, which DFT may not use (12 atoms): 12 s on 4 vCPUs (AMD EPYC).", "r²SCAN single point, 11 runs (12 atoms): from 13 s (50 k-points, spin-polarised) to 39 s (243 k-points, spin-polarised, light settings) on 4 vCPUs (Intel Xeon), summing to 3.8 min.", "r²SCAN single point, 4 runs (24 atoms, spin-polarised, light settings): from 15 s (100 k-points) to 23 s (128 k-points) on 16 vCPUs (Intel Xeon), summing to 79 s.", "r²SCAN relaxation (12 atoms, 200 k-points, 5 steps): 14 s on 16 vCPUs (Intel Xeon).", "r²SCAN relaxation (12 atoms, 100 k-points, 5 steps): 19 s on 4 vCPUs (Intel Xeon).", "r²SCAN single point with band energies (12 atoms, 256 k-points, bands at 126 k-points): 17 s on 16 vCPUs (Intel Xeon).", "Together these used 46 vCPU-minutes."]}}